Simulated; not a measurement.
{"formula": "K2Pt(NO2)3Cl3", "space_group": "P2_1/m", "property": "infrared spectrum", "method": {"name": "r²SCAN, from the harmonic vibrations at Γ and the Born charges", "program": "dft", "known_error": "In our tests of r²SCAN on 200 measured infrared and Raman lines of 41 crystals, half of the frequencies were within 1.6% and nine in ten within 7%, soft ones worst, but no intensity was compared with a measurement."}, "notes": ["By symmetry, the optical modes are 26Ag + 19Bg, seen in Raman spectra alone; and 18Au + 24Bu, seen in infrared spectra alone.", "Only a few kinds of bond are examined in naming a mode's motion, so it may also stretch others.", "The lines are at their harmonic, transverse frequencies. Stability away from Γ wasn't calculated. Intensities are areas, averaged over directions and for a mole of the formula as it's written. A relative one has the largest as 100, and is null where symmetry forbids the line. Brackets give the direction of the field that is absorbed. Only the main shares of the kinetic energy are given.", "The values leave out spin–orbit coupling.", "The remaining notes are on the crystal's structure and ground state.", "In our tests on compounds of Rh, Ir, Pd, Pt or Au with oxygen or a halogen, the gap in r²SCAN was typically 30 to 50% narrower than HSE06's, which may itself be too wide."], "caution": "Some of these results are doubtful; see the notes after them.", "structure": {"cell": {"a": 6.545, "b": 7.608, "c": 10.96, "beta": 100.12}, "sites": [["K", "2e", 0.1193, 0.25, 0.1151], ["K", "2e", 0.7048, 0.25, 0.463], ["Pt", "2e", 0.393, 0.25, 0.755], ["N", "2e", 0.5726, 0.25, 0.9316], ["N", "4f", 0.1995, 0.0559, 0.8005], ["Cl", "2e", 0.2058, 0.25, 0.5477], ["Cl", "4f", 0.3867, 0.5273, 0.3027], ["O", "2e", 0.4917, 0.25, 0.0237], ["O", "2e", 0.7589, 0.25, 0.9348], ["O", "4f", 0.1411, 0.0628, 0.9], ["O", "4f", 0.1477, 0.5611, 0.7255]], "relaxed_in": "r²SCAN", "starting_structure": "a calculated one from the Materials Project"}, "values": {"infrared_active_lines": 42, "strongest_line_cm-1": 1569, "its_intensity_km_per_mol": 1260, "total_intensity_km_per_mol": 5267, "highest_polar_longitudinal_frequency_cm-1": 1595, "lines": [{"frequency_cm-1": 11, "symmetry": "Bg", "relative_intensity": null, "raman_active": true, "kinetic_energy": "Cl 43%, O 31%"}, {"frequency_cm-1": 17, "symmetry": "Au (∥ b)", "relative_intensity": 0, "raman_active": false, "kinetic_energy": "O 80%, Cl 16%", "motion": "turns NO₂ groups"}, {"frequency_cm-1": 33, "symmetry": "Bg", "relative_intensity": null, "raman_active": true, "kinetic_energy": "O 56%, Pt 23%"}, {"frequency_cm-1": 34, "symmetry": "Au (∥ b)", "relative_intensity": 1, "raman_active": false, "kinetic_energy": "O 54%, Cl 24%"}, {"frequency_cm-1": 45, "symmetry": "Ag", "relative_intensity": null, "raman_active": true, "kinetic_energy": "Pt 45%, O 26%, Cl 16%"}, {"frequency_cm-1": 61, "symmetry": "Ag", "relative_intensity": null, "raman_active": true, "kinetic_energy": "Pt 46%, O 20%, Cl 18%"}, {"frequency_cm-1": 61, "symmetry": "Bu (⊥ b)", "relative_intensity": 0, "raman_active": false, "kinetic_energy": "O 33%, K 32%, Cl 27%"}, {"frequency_cm-1": 65, "symmetry": "Bg", "relative_intensity": null, "raman_active": true, "kinetic_energy": "Cl 41%, O 38%"}, {"frequency_cm-1": 65, "symmetry": "Ag", "relative_intensity": null, "raman_active": true, "kinetic_energy": "O 39%, Cl 38%"}, {"frequency_cm-1": 73, "symmetry": "Bg", "relative_intensity": null, "raman_active": true, "kinetic_energy": "O 46%, K 33%"}, {"frequency_cm-1": 74, "symmetry": "Au (∥ b)", "relative_intensity": 0, "raman_active": false, "kinetic_energy": "K 45%, O 27%, Cl 22%"}, {"frequency_cm-1": 84, "symmetry": "Ag", "relative_intensity": null, "raman_active": true, "kinetic_energy": "K 72%, Cl 17%"}, {"frequency_cm-1": 87, "symmetry": "Au (∥ b)", "relative_intensity": 3, "raman_active": false, "kinetic_energy": "K 39%, O 28%, Cl 23%"}, {"frequency_cm-1": 98, "symmetry": "Bg", "relative_intensity": null, "raman_active": true, "kinetic_energy": "O 82%", "motion": "turns NO₂ groups"}, {"frequency_cm-1": 100, "symmetry": "Bu (⊥ b)", "relative_intensity": 1, "raman_active": false, "kinetic_energy": "K 52%, Cl 28%"}, {"frequency_cm-1": 101, "symmetry": "Au (∥ b)", "relative_intensity": 2, "raman_active": false, "kinetic_energy": "K 49%, O 25%, Cl 21%"}, {"frequency_cm-1": 102, "symmetry": "Bu (⊥ b)", "relative_intensity": 3, "raman_active": false, "kinetic_energy": "K 44%, O 34%"}, {"frequency_cm-1": 104, "symmetry": "Ag", "relative_intensity": null, "raman_active": true, "kinetic_energy": "K 70%"}, {"frequency_cm-1": 106, "symmetry": "Bg", "relative_intensity": null, "raman_active": true, "kinetic_energy": "K 63%, O 20%"}, {"frequency_cm-1": 111, "symmetry": "Ag", "relative_intensity": null, "raman_active": true, "kinetic_energy": "K 66%, O 20%"}, {"frequency_cm-1": 116, "symmetry": "Ag", "relative_intensity": null, "raman_active": true, "kinetic_energy": "K 59%, O 33%"}, {"frequency_cm-1": 121, "symmetry": "Bg", "relative_intensity": null, "raman_active": true, "kinetic_energy": "K 68%, O 17%, Cl 15%"}, {"frequency_cm-1": 121, "symmetry": "Bu (⊥ b)", "relative_intensity": 9, "raman_active": false, "kinetic_energy": "K 79%"}, {"frequency_cm-1": 123, "symmetry": "Ag", "relative_intensity": null, "raman_active": true, "kinetic_energy": "K 84%"}, {"frequency_cm-1": 124, "symmetry": "Bu (⊥ b)", "relative_intensity": 3, "raman_active": false, "kinetic_energy": "O 45%, K 43%"}, {"frequency_cm-1": 130, "symmetry": "Au (∥ b)", "relative_intensity": 0, "raman_active": false, "kinetic_energy": "O 59%, K 21%, Cl 19%", "motion": "turns NO₂ groups"}, {"frequency_cm-1": 135, "symmetry": "Bu (⊥ b)", "relative_intensity": 0, "raman_active": false, "kinetic_energy": "K 91%"}, {"frequency_cm-1": 147, "symmetry": "Au (∥ b)", "relative_intensity": 0, "raman_active": false, "kinetic_energy": "O 61%", "motion": "shifts NO₂ groups"}, {"frequency_cm-1": 151, "symmetry": "Bg", "relative_intensity": null, "raman_active": true, "kinetic_energy": "Cl 60%, O 33%"}, {"frequency_cm-1": 154, "symmetry": "Bu (⊥ b)", "relative_intensity": 0, "raman_active": false, "kinetic_energy": "Cl 54%, O 41%"}, {"frequency_cm-1": 155, "symmetry": "Bg", "relative_intensity": null, "raman_active": true, "kinetic_energy": "O 70%, Cl 16%", "motion": "shifts NO₂ groups"}, {"frequency_cm-1": 155, "symmetry": "Au (∥ b)", "relative_intensity": 0, "raman_active": false, "kinetic_energy": "Cl 63%, O 22%"}, {"frequency_cm-1": 158, "symmetry": "Ag", "relative_intensity": null, "raman_active": true, "kinetic_energy": "Cl 52%, O 42%"}, {"frequency_cm-1": 166, "symmetry": "Ag", "relative_intensity": null, "raman_active": true, "kinetic_energy": "O 39%, Cl 39%"}, {"frequency_cm-1": 167, "symmetry": "Bu (⊥ b)", "relative_intensity": 0, "raman_active": false, "kinetic_energy": "Cl 53%, O 24%"}, {"frequency_cm-1": 167, "symmetry": "Bg", "relative_intensity": null, "raman_active": true, "kinetic_energy": "Cl 46%, O 41%"}, {"frequency_cm-1": 168, "symmetry": "Bu (⊥ b)", "relative_intensity": 0, "raman_active": false, "kinetic_energy": "O 55%, Cl 27%", "motion": "shifts NO₂ groups"}, {"frequency_cm-1": 169, "symmetry": "Au (∥ b)", "relative_intensity": 0, "raman_active": false, "kinetic_energy": "O 52%, Cl 39%"}, {"frequency_cm-1": 175, "symmetry": "Ag", "relative_intensity": null, "raman_active": true, "kinetic_energy": "Cl 47%, O 28%"}, {"frequency_cm-1": 176, "symmetry": "Bg", "relative_intensity": null, "raman_active": true, "kinetic_energy": "Cl 57%, O 26%"}, {"frequency_cm-1": 176, "symmetry": "Au (∥ b)", "relative_intensity": 1, "raman_active": false, "kinetic_energy": "Cl 50%, O 34%"}, {"frequency_cm-1": 179, "symmetry": "Bu (⊥ b)", "relative_intensity": 0, "raman_active": false, "kinetic_energy": "Cl 57%, O 23%"}, {"frequency_cm-1": 180, "symmetry": "Ag", "relative_intensity": null, "raman_active": true, "kinetic_energy": "Cl 50%, O 33%"}, {"frequency_cm-1": 193, "symmetry": "Ag", "relative_intensity": null, "raman_active": true, "kinetic_energy": "O 67%"}, {"frequency_cm-1": 197, "symmetry": "Bu (⊥ b)", "relative_intensity": 1, "raman_active": false, "kinetic_energy": "O 62%"}, {"frequency_cm-1": 268, "symmetry": "Ag", "relative_intensity": null, "raman_active": true, "kinetic_energy": "O 67%, N 22%", "motion": "shifts NO₂ groups"}, {"frequency_cm-1": 270, "symmetry": "Bu (⊥ b)", "relative_intensity": 0, "raman_active": false, "kinetic_energy": "O 67%, N 23%", "motion": "shifts NO₂ groups"}, {"frequency_cm-1": 279, "symmetry": "Au (∥ b)", "relative_intensity": 0, "raman_active": false, "kinetic_energy": "O 54%, Cl 26%, N 19%", "motion": "shifts NO₂ groups"}, {"frequency_cm-1": 280, "symmetry": "Bg", "relative_intensity": null, "raman_active": true, "kinetic_energy": "O 52%, Cl 29%, N 18%", "motion": "shifts NO₂ groups"}, {"frequency_cm-1": 283, "symmetry": "Ag", "relative_intensity": null, "raman_active": true, "kinetic_energy": "Cl 79%"}, {"frequency_cm-1": 285, "symmetry": "Bu (⊥ b)", "relative_intensity": 9, "raman_active": false, "kinetic_energy": "Cl 67%, O 16%"}, {"frequency_cm-1": 290, "symmetry": "Au (∥ b)", "relative_intensity": 10, "raman_active": false, "kinetic_energy": "Cl 61%, Pt 18%, O 17%"}, {"frequency_cm-1": 290, "symmetry": "Bu (⊥ b)", "relative_intensity": 7, "raman_active": false, "kinetic_energy": "Cl 69%"}, {"frequency_cm-1": 292, "symmetry": "Bg", "relative_intensity": null, "raman_active": true, "kinetic_energy": "Cl 57%, Pt 19%, O 19%"}, {"frequency_cm-1": 295, "symmetry": "Ag", "relative_intensity": null, "raman_active": true, "kinetic_energy": "Cl 54%, O 27%"}, {"frequency_cm-1": 315, "symmetry": "Bu (⊥ b)", "relative_intensity": 0, "raman_active": false, "kinetic_energy": "O 53%, Cl 28%, N 18%", "motion": "shifts NO₂ groups"}, {"frequency_cm-1": 317, "symmetry": "Ag", "relative_intensity": null, "raman_active": true, "kinetic_energy": "O 51%, Cl 31%, N 17%", "motion": "shifts NO₂ groups"}, {"frequency_cm-1": 336, "symmetry": "Au (∥ b)", "relative_intensity": 0, "raman_active": false, "kinetic_energy": "O 75%, N 17%", "motion": "turns NO₂ groups"}, {"frequency_cm-1": 336, "symmetry": "Bg", "relative_intensity": null, "raman_active": true, "kinetic_energy": "O 75%, N 17%", "motion": "turns NO₂ groups"}, {"frequency_cm-1": 344, "symmetry": "Bu (⊥ b)", "relative_intensity": 1, "raman_active": false, "kinetic_energy": "O 71%, N 17%", "motion": "turns NO₂ groups"}, {"frequency_cm-1": 345, "symmetry": "Ag", "relative_intensity": null, "raman_active": true, "kinetic_energy": "O 72%, N 17%", "motion": "turns NO₂ groups"}, {"frequency_cm-1": 383, "symmetry": "Ag", "relative_intensity": null, "raman_active": true, "kinetic_energy": "O 64%, Pt 19%", "motion": "turns NO₂ groups"}, {"frequency_cm-1": 383, "symmetry": "Bu (⊥ b)", "relative_intensity": 2, "raman_active": false, "kinetic_energy": "O 67%, Pt 17%", "motion": "turns NO₂ groups"}, {"frequency_cm-1": 589, "symmetry": "Bg", "relative_intensity": null, "raman_active": true, "kinetic_energy": "N 82%, O 18%", "motion": "turns NO₂ groups"}, {"frequency_cm-1": 591, "symmetry": "Au (∥ b)", "relative_intensity": 0, "raman_active": false, "kinetic_energy": "N 81%, O 18%", "motion": "turns NO₂ groups"}, {"frequency_cm-1": 619, "symmetry": "Au (∥ b)", "relative_intensity": 3, "raman_active": false, "kinetic_energy": "N 82%, O 16%", "motion": "turns NO₂ groups"}, {"frequency_cm-1": 623, "symmetry": "Bg", "relative_intensity": null, "raman_active": true, "kinetic_energy": "N 82%, O 17%", "motion": "turns NO₂ groups"}, {"frequency_cm-1": 626, "symmetry": "Bu (⊥ b)", "relative_intensity": 3, "raman_active": false, "kinetic_energy": "N 82%, O 16%", "motion": "turns NO₂ groups"}, {"frequency_cm-1": 626, "symmetry": "Ag", "relative_intensity": null, "raman_active": true, "kinetic_energy": "N 82%, O 16%", "motion": "turns NO₂ groups"}, {"frequency_cm-1": 828, "symmetry": "Ag", "relative_intensity": null, "raman_active": true, "kinetic_energy": "O 66%, N 34%", "motion": "bends NO₂ groups"}, {"frequency_cm-1": 836, "symmetry": "Bu (⊥ b)", "relative_intensity": 14, "raman_active": false, "kinetic_energy": "O 67%, N 32%", "motion": "bends NO₂ groups"}, {"frequency_cm-1": 841, "symmetry": "Au (∥ b)", "relative_intensity": 15, "raman_active": false, "kinetic_energy": "O 67%, N 33%", "motion": "bends NO₂ groups"}, {"frequency_cm-1": 842, "symmetry": "Bg", "relative_intensity": null, "raman_active": true, "kinetic_energy": "O 67%, N 33%", "motion": "bends NO₂ groups"}, {"frequency_cm-1": 863, "symmetry": "Bu (⊥ b)", "relative_intensity": 10, "raman_active": false, "kinetic_energy": "O 71%, N 29%", "motion": "bends NO₂ groups"}, {"frequency_cm-1": 866, "symmetry": "Ag", "relative_intensity": null, "raman_active": true, "kinetic_energy": "O 71%, N 28%", "motion": "bends NO₂ groups"}, {"frequency_cm-1": 1330, "symmetry": "Ag", "relative_intensity": null, "raman_active": true, "kinetic_energy": "O 59%, N 41%", "motion": "stretches N–O symmetrically"}, {"frequency_cm-1": 1339, "symmetry": "Au (∥ b)", "relative_intensity": 64, "raman_active": false, "kinetic_energy": "O 58%, N 42%", "motion": "stretches N–O symmetrically"}, {"frequency_cm-1": 1341, "symmetry": "Bg", "relative_intensity": null, "raman_active": true, "kinetic_energy": "O 58%, N 42%", "motion": "stretches N–O symmetrically"}, {"frequency_cm-1": 1342, "symmetry": "Bu (⊥ b)", "relative_intensity": 58, "raman_active": false, "kinetic_energy": "O 58%, N 42%", "motion": "stretches N–O symmetrically"}, {"frequency_cm-1": 1389, "symmetry": "Bu (⊥ b)", "relative_intensity": 51, "raman_active": false, "kinetic_energy": "O 53%, N 47%", "motion": "stretches N–O symmetrically"}, {"frequency_cm-1": 1398, "symmetry": "Ag", "relative_intensity": null, "raman_active": true, "kinetic_energy": "O 52%, N 48%", "motion": "stretches N–O symmetrically"}, {"frequency_cm-1": 1514, "symmetry": "Au (∥ b)", "relative_intensity": 15, "raman_active": false, "kinetic_energy": "N 65%, O 35%", "motion": "stretches N–O antisymmetrically"}, {"frequency_cm-1": 1520, "symmetry": "Bg", "relative_intensity": null, "raman_active": true, "kinetic_energy": "N 65%, O 35%", "motion": "stretches N–O antisymmetrically"}, {"frequency_cm-1": 1529, "symmetry": "Bu (⊥ b)", "relative_intensity": 25, "raman_active": false, "kinetic_energy": "N 65%, O 35%", "motion": "stretches N–O antisymmetrically"}, {"frequency_cm-1": 1545, "symmetry": "Ag", "relative_intensity": null, "raman_active": true, "kinetic_energy": "N 65%, O 35%", "motion": "stretches N–O antisymmetrically"}, {"frequency_cm-1": 1569, "symmetry": "Bu (⊥ b)", "relative_intensity": 100, "raman_active": false, "kinetic_energy": "N 66%, O 34%", "motion": "stretches N–O antisymmetrically"}, {"frequency_cm-1": 1571, "symmetry": "Ag", "relative_intensity": null, "raman_active": true, "kinetic_energy": "N 65%, O 35%", "motion": "stretches N–O antisymmetrically"}]}, "ground_state": {"method": "r²SCAN", "program": "dft", "energy_above_hull_meV_per_atom": 5, "magnetic_order": "none"}, "notes_on_the_results": {"notes": ["The Born charges, as means over directions and each element's atoms, are 1.34 for K, 1.15 for Pt, 1.81 for N, −0.83 for Cl and −1.13 for O. A line's dipole needn't follow from the mean Born charges, since their principal values run from 1.05 to 1.57 for K, from 0.42 to 2.82 for N, from −1.81 to −0.31 for Cl and from −2.17 to −0.35 for O.", "The polar mode at 17 cm⁻¹ is so soft that a small error in the forces would move it far.", "The lowest vibration at Γ, at 11 cm⁻¹, is too near zero to tell whether the crystal would distort."]}, "run_times": {"this_property": ["r²SCAN DFPT Γ-point phonons, permittivity and Born charges with their ground state (30 atoms, 24 k-points, further k-points of its own for the field's response): 2.1 min on 16 vCPUs (Intel Xeon)."]}}